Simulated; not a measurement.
{"material": "ZrNi₃ on α-Ga₂O₃(0001)", "family": "contacts to zinc oxide and gallium oxide", "design": {"semiconductor": "alpha-Ga2O3", "face": "(0001)", "contact": "ZrNi3"}, "name": "ZrNi₃ on α-Ga₂O₃(0001)", "semiconductor": "alpha-Ga2O3", "semiconductor_face": "(0001)", "contact": "ZrNi3", "contact_structure": "relaxed from COD 1523228", "contact_space_group": "P6_3/mmc", "spin": "none, so any magnetic order is left out", "terminating_element": null, "segregated_element": null, "method": "Periodic cells of alternating semiconductor and contact, each with two interfaces and its own orientation of the contact, which takes the strain. The learned potential PET-MAD chose each cell's endings and arrangement. Our DFT code then relaxed all but the semiconductor's middle in r²SCAN (PAW, 480 eV). A barrier joins r²SCAN's Fermi level to the bulk's HSE06 band edges through the electrostatic potential in that middle, with spin–orbit coupling in the valence edge. It and the interface energy are means of the cell's two interfaces. The interface energy is against the bulk semiconductor and the strained contact, whose strain energy is the learned potential's, at the chemical potentials given, which are in the middle of any range that is left free, and against the pure element for any added atoms. That with no reservoir has each cell at the potentials that favour it least, of those that the two crystals allow. A relaxation has settled once its forces are under 0.12 eV/Å and the next step promises under 0.03 eV, or once they are under 0.35 eV/Å and two steps have gained under 0.03 eV.", "check_against_measurements": {"summary": "This method failed its comparison with measurements on such contacts. Against published electron barriers of 28 contacts on ZnO and β-Ga₂O₃, it was 0.57 eV off (root mean square), and 0.28 eV too low on average. The difference between two contacts was 0.75 eV off, which is worse than the 0.25 eV of predicting none, as it makes barriers vary with the metal far more than measured ones do. Compounds and interface energies are unchecked. That comparison came before the search was made to favour stoichiometric faces, and a rerun of most of its cases was still worse than predicting none. The calculated gaps of ZnO and β-Ga₂O₃ are only 2.50 and 4.19 eV, against a measured 3.35 (as quoted in Allen's thesis, University of Canterbury, 2008) and 4.88 (as quoted by Mock et al., Physical Review B 96, 245205, 2017), so hole barriers are probably too low. So these values are this method's, and aren't known to be a real contact's.", "properties": {}}, "notes": ["every interface is clean and at 0 K; the search lets the outer 3 to 4 Å of each crystal mix, which for a reactive metal can take up most or all of the contact, as that may be only 11 Å thick", "the search is short and can miss the lowest arrangement, and the barriers have no image lowering or band bending", "the k-mesh is shifted to leave out the zone's centre, so states at a band's very edge aren't sampled; a negative barrier means that the Fermi level lies in the band, and its size is rough", "VASP supplied the band edges' small steps from the k-mesh to the true extrema, and the spin–orbit shift", "in choosing the cells, any more or less O than a stoichiometric face has was priced at whichever end of the semiconductor's range of chemical potentials favours it least"], "caution": "Some of these results are doubtful; see the notes after them.", "electron_barrier_eV": 0.06, "hole_barrier_eV": 4.56, "hse06_band_gap_eV": 4.62, "interface_energy_J_per_m2": -1.1, "interface_energy_with_no_reservoir_J_per_m2": 0.9, "values_are": "means over the cells", "cells_without_a_result": 0, "barrier_standard_error_eV": 0.32, "barrier_standard_error_is": "from the difference between a cell's two interfaces", "chemical_potentials_against_the_elements_eV": {"Ga": -2.59, "O": -1.72, "Zr": -0.89, "Ni": -0.3}, "cells": [{"contact_face": "(10-10)", "contact_strains_percent": [1.1, -5.4], "area_angstrom2": 43.0, "formula": "Ga41Ni26O66Zr12", "electron_barrier_eV": 0.06, "hole_barrier_eV": 4.56, "interface_energy_J_per_m2": -1.1, "rough_electron_barriers_at_the_semiconductors_upper_and_lower_faces_from_the_field_in_its_middle_eV": [0.39, -0.26], "k_mesh": [6, 4, 1], "largest_force_eV_per_angstrom": 0.11, "relaxation_settled": true, "thickest_mixed_layer_angstrom": 0.0, "contact_atoms": 38, "contact_atoms_over_3.6_angstrom_from_the_semiconductors": 21, "structure_from_the_learned_potential": {"lattice_angstrom": [[4.984, 0.0, 0.0], [0.0, 8.633, 0.0], [2.373, 4.028, 36.311]], "species": ["Ni", "Ni", "Ni", "Ni", "Ni", "Ni", "Zr", "Zr", "Ni", "Ni", "Zr", "Zr", "O", "O", "O", "O", "O", "O", "Ga", "Ga", "Ga", "Ga", "O", "O", "O", "O", "O", "O", "Ga", "Ga", "Ga", "Ga", "O", "O", "O", "O", "O", "O", "Ga", "Ga", "Ga", "Ga", "O", "O", "O", "O", "O", "O", "Ga", "Ga", "Ga", "Ga", "O", "O", "O", "O", "O", "O", "Ga", "Ga", "Ga", "Ga", "O", "O", "O", "O", "O", "O", "Ga", "Ga", "Ga", "Ga", "O", "O", "O", "O", "O", "O", "Ga", "Ga", "Ga", "Ga", "O", "O", "O", "O", "O", "O", "Ga", "Ga", "Ga", "Ga", "O", "O", "O", "O", "O", "O", "Ga", "Ga", "Ga", "Ga", "O", "O", "O", "O", "O", "O", "Ga", "Ga", "Ga", "Ga", "O", "O", "O", "O", "O", "Ga", "O", "Zr", "Zr", "Zr", "Zr", "Ni", "Ni", "Ni", "Ni", "Ni", "Ni", "Ni", "Ni", "Ni", "Ni", "Ni", "Ni", "Zr", "Zr", "Zr", "Zr", "Ni", "Ni", "Ni", "Ni", "Ni", "Ni"], "cartesian_positions_angstrom": [[1.109, 8.123, -14.973], [3.637, 3.824, -14.971], [3.647, 8.121, -14.906], [1.123, 3.815, -14.918], [2.396, 5.967, -14.523], [4.891, 1.662, -14.5], [2.413, 1.661, -13.999], [4.906, 5.962, -13.928], [2.278, 7.749, -12.9], [4.795, 3.412, -12.855], [2.329, 4.424, -12.343], [4.795, 0.15, -12.324], [2.995, 2.473, -11.941], [0.511, 6.84, -11.924], [3.014, 8.42, -11.224], [0.54, 4.115, -11.21], [3.102, 5.777, -11.079], [0.598, 1.473, -11.059], [4.886, 5.723, -10.383], [2.389, 1.398, -10.38], [2.53, 7.156, -9.768], [0.039, 2.85, -9.749], [4.264, 7.087, -9.046], [3.94, 1.445, -9.04], [1.452, 5.761, -9.043], [1.775, 2.77, -9.04], [1.701, 0.069, -8.998], [4.192, 4.391, -8.993], [4.977, 0.01, -8.131], [2.484, 4.328, -8.128], [0.004, 5.764, -7.529], [2.498, 1.447, -7.528], [0.744, 1.336, -6.796], [3.235, 5.653, -6.794], [3.472, 8.627, -6.777], [0.979, 4.312, -6.776], [0.755, 7.329, -6.751], [3.248, 3.013, -6.748], [-0.004, 2.882, -5.891], [2.487, 7.199, -5.892], [4.98, -0.004, -5.29], [2.489, 4.312, -5.289], [1.738, 8.514, -4.521], [4.221, 1.567, -4.52], [1.51, 2.87, -4.516], [4.231, 4.198, -4.52], [1.728, 5.884, -4.52], [4.002, 7.187, -4.515], [2.492, 1.439, -3.657], [0.0, 5.755, -3.657], [0.0, 2.878, -3.064], [2.492, 7.194, -3.064], [0.757, 4.445, -2.24], [3.249, 2.75, -2.24], [0.979, 1.439, -2.24], [3.249, 0.128, -2.24], [0.757, 7.066, -2.24], [3.471, 5.755, -2.24], [2.492, 4.316, -1.417], [0.0, 0.0, -1.417], [2.492, 1.439, -0.823], [0.0, 5.755, -0.823], [4.228, 1.311, 0.0], [1.736, 3.006, 0.0], [4.005, 4.316, 0.0], [1.736, 5.627, 0.0], [4.228, 7.322, 0.0], [1.513, 8.633, 0.0], [0.0, 2.878, 0.823], [2.492, 7.194, 0.823], [2.492, 4.316, 1.417], [4.984, 8.633, 1.417], [3.249, 5.884, 2.24], [0.757, 4.188, 2.24], [3.471, 2.878, 2.24], [0.757, 1.567, 2.24], [3.249, 8.505, 2.24], [0.979, 7.194, 2.24], [0.0, 5.755, 3.064], [2.492, 1.439, 3.064], [0.0, 2.878, 3.657], [2.492, 7.194, 3.657], [1.722, 2.737, 4.508], [4.237, 4.451, 4.509], [1.517, 5.772, 4.522], [4.228, 7.072, 4.531], [1.74, 0.116, 4.53], [4.014, 1.438, 4.525], [2.492, 4.311, 5.257], [4.988, 8.634, 5.325], [-0.001, 5.785, 5.896], [2.501, 1.414, 5.892], [3.237, 3.007, 6.699], [0.982, 4.338, 6.736], [0.775, 1.289, 6.781], [3.267, 5.657, 6.784], [3.467, 0.002, 6.812], [0.757, 7.332, 6.834], [4.97, 2.873, 7.437], [2.505, 7.207, 7.61], [2.478, 4.331, 8.074], [0.033, 0.015, 8.203], [4.215, 4.171, 8.888], [1.563, 2.874, 8.934], [4.205, 1.539, 9.005], [1.785, 5.93, 9.029], [4.077, 7.256, 9.148], [1.765, 8.512, 9.216], [4.993, 5.698, 9.652], [2.479, 1.499, 9.927], [0.052, 2.901, 10.184], [2.574, 7.25, 10.548], [0.791, 4.48, 11.02], [3.605, 5.733, 11.193], [3.431, 2.658, 11.227], [0.976, 1.608, 11.266], [3.252, -0.039, 11.805], [2.506, 4.235, 11.884], [1.285, 6.973, 11.963], [4.573, 1.249, 12.651], [0.037, 5.591, 12.825], [2.26, 7.806, 13.764], [2.258, 3.477, 14.465], [4.749, 3.444, 14.542], [4.746, 7.77, 14.53], [0.956, 1.228, 15.052], [3.562, 5.695, 15.148], [3.538, 1.258, 15.109], [0.973, 5.683, 15.22], [0.995, 7.8, 16.55], [0.95, 3.482, 16.664], [3.518, 7.797, 16.551], [3.562, 3.487, 16.662], [4.754, 1.305, 17.233], [4.747, 5.655, 17.339], [2.259, 1.31, 17.48], [2.263, 5.652, 17.52], [4.75, 7.824, 18.923], [4.751, 3.45, 19.005], [2.262, 7.803, 19.21], [2.251, 3.474, 19.219], [1.078, 1.314, 19.836], [1.032, 5.646, 19.827], [3.437, 1.313, 19.847], [3.49, 5.65, 19.817]]}, "structure_relaxed_in_r2scan": {"lattice_angstrom": [[4.984, 0.0, 0.0], [0.0, 8.633, 0.0], [2.291, 4.004, 36.272]], "species": ["Ni", "Ni", "Ni", "Ni", "Ni", "Ni", "Zr", "Zr", "Ni", "Ni", "Zr", "Zr", "O", "O", "O", "O", "O", "O", "Ga", "Ga", "Ga", "Ga", "O", "O", "O", "O", "O", "O", "Ga", "Ga", "Ga", "Ga", "O", "O", "O", "O", "O", "O", "Ga", "Ga", "Ga", "Ga", "O", "O", "O", "O", "O", "O", "Ga", "Ga", "Ga", "Ga", "O", "O", "O", "O", "O", "O", "Ga", "Ga", "Ga", "Ga", "O", "O", "O", "O", "O", "O", "Ga", "Ga", "Ga", "Ga", "O", "O", "O", "O", "O", "O", "Ga", "Ga", "Ga", "Ga", "O", "O", "O", "O", "O", "O", "Ga", "Ga", "Ga", "Ga", "O", "O", "O", "O", "O", "O", "Ga", "Ga", "Ga", "Ga", "O", "O", "O", "O", "O", "O", "Ga", "Ga", "Ga", "Ga", "O", "O", "O", "O", "O", "Ga", "O", "Zr", "Zr", "Zr", "Zr", "Ni", "Ni", "Ni", "Ni", "Ni", "Ni", "Ni", "Ni", "Ni", "Ni", "Ni", "Ni", "Zr", "Zr", "Zr", "Zr", "Ni", "Ni", "Ni", "Ni", "Ni", "Ni"], "cartesian_positions_angstrom": [[1.11, 8.188, -14.935], [3.652, 3.892, -14.937], [3.658, 8.182, -14.902], [1.153, 3.869, -14.93], [2.433, 6.026, -14.513], [4.919, 1.732, -14.444], [2.428, 1.698, -13.987], [4.926, 5.985, -13.95], [2.305, 7.791, -12.859], [4.834, 3.495, -12.822], [2.36, 4.44, -12.371], [4.808, 0.171, -12.352], [2.972, 2.469, -11.879], [0.519, 6.843, -11.888], [3.036, 8.416, -11.152], [0.576, 4.115, -11.138], [3.103, 5.76, -11.02], [0.576, 1.44, -10.978], [4.897, 5.726, -10.404], [2.379, 1.391, -10.387], [2.542, 7.15, -9.764], [0.041, 2.846, -9.748], [4.263, 7.07, -8.983], [3.941, 1.454, -8.965], [1.458, 5.772, -8.978], [1.762, 2.752, -8.971], [1.717, 0.061, -8.929], [4.204, 4.386, -8.931], [4.975, 0.012, -8.139], [2.481, 4.327, -8.137], [0.001, 5.759, -7.545], [2.496, 1.442, -7.538], [0.75, 1.322, -6.741], [3.241, 5.639, -6.744], [3.472, 8.629, -6.73], [0.979, 4.316, -6.732], [0.746, 7.32, -6.705], [3.238, 3.007, -6.7], [-0.006, 2.879, -5.894], [2.485, 7.194, -5.895], [4.98, -0.005, -5.303], [2.49, 4.312, -5.302], [1.734, 8.508, -4.488], [4.227, 1.564, -4.485], [1.507, 2.876, -4.482], [4.228, 4.192, -4.488], [1.734, 5.881, -4.486], [3.999, 7.192, -4.481], [2.492, 1.439, -3.657], [0.0, 5.755, -3.657], [0.0, 2.878, -3.064], [2.492, 7.194, -3.064], [0.757, 4.445, -2.24], [3.249, 2.75, -2.24], [0.979, 1.439, -2.24], [3.249, 0.128, -2.24], [0.757, 7.066, -2.24], [3.471, 5.755, -2.24], [2.492, 4.316, -1.417], [0.0, 0.0, -1.417], [2.492, 1.439, -0.823], [0.0, 5.755, -0.823], [4.228, 1.311, 0.0], [1.736, 3.006, 0.0], [4.005, 4.316, 0.0], [1.736, 5.627, 0.0], [4.228, 7.322, 0.0], [1.513, 8.633, 0.0], [0.0, 2.878, 0.823], [2.492, 7.194, 0.823], [2.492, 4.316, 1.417], [4.984, 8.633, 1.417], [3.249, 5.884, 2.24], [0.757, 4.188, 2.24], [3.471, 2.878, 2.24], [0.757, 1.567, 2.24], [3.249, 8.505, 2.24], [0.979, 7.194, 2.24], [0.0, 5.755, 3.064], [2.492, 1.439, 3.064], [0.0, 2.878, 3.657], [2.492, 7.194, 3.657], [1.734, 2.747, 4.464], [4.235, 4.451, 4.47], [1.514, 5.76, 4.48], [4.235, 7.069, 4.484], [1.737, 0.123, 4.482], [4.012, 1.43, 4.48], [2.499, 4.316, 5.278], [4.988, 8.627, 5.332], [0.005, 5.777, 5.902], [2.505, 1.418, 5.892], [3.251, 3.006, 6.659], [0.984, 4.316, 6.696], [0.774, 1.288, 6.721], [3.253, 5.648, 6.719], [3.472, 0.0, 6.744], [0.775, 7.334, 6.76], [4.972, 2.851, 7.468], [2.517, 7.212, 7.602], [2.475, 4.308, 8.087], [0.053, 0.032, 8.206], [4.231, 4.186, 8.829], [1.571, 2.85, 8.914], [4.224, 1.576, 8.932], [1.777, 5.924, 8.964], [4.067, 7.236, 9.011], [1.756, 8.503, 9.127], [4.987, 5.706, 9.617], [2.52, 1.45, 10.029], [0.075, 2.926, 10.191], [2.583, 7.276, 10.53], [0.815, 4.531, 10.968], [3.65, 5.799, 11.117], [3.431, 2.779, 11.166], [0.965, 1.643, 11.265], [3.29, 0.184, 11.36], [2.509, 4.305, 11.867], [1.393, 7.001, 12.015], [4.529, 1.245, 12.633], [0.025, 5.628, 12.808], [2.14, 7.777, 13.93], [2.206, 3.515, 14.447], [4.702, 3.469, 14.526], [4.633, 7.801, 14.471], [0.876, 1.276, 15.056], [3.508, 5.7, 15.152], [3.489, 1.303, 15.095], [0.883, 5.692, 15.216], [0.917, 7.821, 16.517], [0.893, 3.511, 16.655], [3.47, 7.819, 16.545], [3.504, 3.516, 16.652], [4.691, 1.335, 17.26], [4.687, 5.671, 17.35], [2.197, 1.33, 17.451], [2.202, 5.689, 17.511], [4.696, 7.832, 18.915], [4.688, 3.486, 18.988], [2.205, 7.832, 19.185], [2.192, 3.492, 19.176], [1.019, 1.328, 19.775], [0.978, 5.672, 19.837], [3.391, 1.337, 19.801], [3.436, 5.671, 19.816]]}}], "notes_on_the_results": {"notes": ["in cell 1 the two interfaces together hold much more O than the semiconductor's formula gives, as the search could add and remove atoms; a real contact with less O to draw on could have another barrier", "at electron barriers under 0.27 eV the Fermi level is inside r²SCAN's own conduction band, whose electrons may hold the barrier up", "a negative interface energy may mean that the two crystals gain by reacting, or may come from where a free chemical potential was put in its range. The barrier is that of the arrangements found, and another search could give a different one", "the search could add or remove atoms at the chemical potentials given, as if from a reservoir, and the interface energy includes what that gained; had the two crystals been their only source, with pure elements left over, the same cells would give 0.90 J/m², or less if those elements reacted in turn"]}, "run_times": ["structure search with the learned potential PET-MAD, 2 runs (145 to 151 atoms): 780 to 861 s each on 16 vCPUs (AMD EPYC).", "r²SCAN relaxation in our DFT code (145 atoms): 320 s on 16 vCPUs (AMD EPYC).", "r²SCAN single point in our DFT code (145 atoms): 589 s on 16 vCPUs (AMD EPYC)."]}